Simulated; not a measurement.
{"formula": "Zr3O", "space_group": "P6_322", "property": "electron–phonon coupling and superconductivity", "method": {"name": "Harmonic phonons and their coupling to the electrons by linear response in r²SCAN, without spin–orbit coupling, and then the isotropic Eliashberg equations, with an assumed μ* of 0.13, the conventional value (arXiv:cond-mat/9604124), which we take at the phonons' root mean square energy", "program": "dft", "known_error": "In our tests on 39 superconductors it gave 0.3 to 5.5 times the measured transition temperature, and typically 1.3 times, on 20 its λ was typically 1.5 times the value inferred from experiment, and a few metals that hardly superconduct, or don't, got transitions of up to 12 K."}, "notes": ["The mesh of phonons stands for a supercell 11 Å wide. The electrons' smearing of 0.4 eV, with which the phonons were calculated, can hide a weak charge-density wave. For the sums over the Fermi surface, the phonons and their coupling were interpolated onto a much denser mesh.", "Our own script gets the gap at 0 K, which is Δ and not 2Δ, from the isotropic transition by Mitrović's fit, the coherence length from that gap, and the penetration depth from λ and the plasma energy, as means over directions for a crystal without defects.", "The remaining notes are on the crystal's structure and ground state.", "A real form can lie above another if it is made at high pressure or temperature. DFT can also misrank two forms, as r²SCAN puts rutile above anatase, and hcp Co above bcc."], "caution": "Some of these results are doubtful; see the notes after them.", "values": {"electron_phonon_coupling_lambda": 0.75, "lambda_by_the_element_that_moves": {"Zr": 0.67, "O": 0.08}, "three_lowest_branches_share_of_lambda_percent": 31, "most_strongly_coupled_share_of_the_zone_that_gives_half_of_lambda_percent": 25, "superconducting_temperature_K": 5.9, "superconducting_temperature_at_other_mu_star_K": {"0.10": 7.8, "0.16": 4.3}, "superconducting_temperature_anisotropic_K": 6.0, "superconducting_temperature_by_mcmillans_formula_K": 6.5, "superconducting_temperature_by_allen_and_dynes_formula_K": 6.7, "superconducting_gap_meV": 0.93, "gap_spread_percent": 23, "london_penetration_depth_nm": 110, "coherence_length_nm": 28, "sommerfeld_coefficient_with_phonon_enhancement_mJ_per_K2_per_mol_of_formula_units": 15, "states_of_both_spins_at_fermi_level_per_eV_per_atom": 0.88, "plasma_energy_eV": 2.4, "root_mean_square_fermi_speed_1e6_m_per_s": 0.22, "coupling_weighted_logarithmic_mean_phonon_energy_meV": 17, "coupling_weighted_root_mean_square_phonon_energy_meV": 23, "lambda_times_mean_square_phonon_energy_meV2": 400, "phonon_energy_below_which_half_of_lambda_lies_meV": 18, "highest_phonon_energy_meV": 54}, "structure": {"cell": {"a": 5.65, "c": 5.197}, "sites": [["Zr", "6g", 0.3399, 0, 0], ["O", "2c", "1/3", "2/3", 0.25]], "relaxed_in": "r²SCAN", "starting_structure": "a calculated one from the Materials Project"}, "ground_state": {"method": "r²SCAN", "program": "dft", "energy_above_hull_meV_per_atom": 7, "magnetic_order": "none"}, "notes_on_the_results": {"notes": ["The density of states is averaged over much less than 0.1 eV, and a mean over that range differs from it.", "The anisotropic transition temperature is from equations that let the gap vary over the Fermi surface, and follow the density of states away from the Fermi level. At a quarter of that temperature, the middle 90% of the states at the Fermi level have gaps of 0.83 to 1.05 meV, a spread of 23% of their mean.", "With an eighth of the points on the mesh for the Fermi surface, λ comes out 4% higher, and the transition 0.6 K higher. The density of states on the mesh for the Fermi surface is 9% above the converged one, so λ is probably about as much too high. The figure that is given for the states at the Fermi level is the converged one, and not the mesh's. There were 2 runs, in which the phonons' mesh, the k-points and the Fermi surface's mesh stood for supercells of the following widths. At 11, 34 and 90 Å, the Fermi surface wasn't well resolved, and λ was 0.78. The run at 11, 34 and 136 Å gave this result. The phonons' own mesh wasn't refined. At q = (0, 0, 0.5) and q = (0.5, 0, 0.5) in the reciprocal axes of the cell that is given, where a distortion would double the primitive cell, the phonons are merely interpolated, so an instability there could be missed.", "The Fermi level lies on a narrow peak, where the density of states is 40% above its mean over about 0.2 eV either way. The smeared phonons don't feel that peak, and scattering would wash it out, so λ may be too high.", "The remaining notes are on the crystal's structure and ground state.", "The crystal lies 7 meV per atom above another structure of this formula, a measured one (COD 1535864) in space group R-3c."]}, "run_times": {"this_property": ["r²SCAN single point, 2 runs (8 atoms): 5 s (80 k-points) and 14 s (810 k-points) on 4 vCPUs (AMD EPYC).", "r²SCAN relaxation (8 atoms, 7×7×7 k-mesh, 2 steps): 13 s on 4 vCPUs (AMD EPYC).", "r²SCAN DFPT electron–phonon coupling with its ground state, Boltzmann resistivity and Eliashberg equations, 2 runs (8 atoms, 324 k-points, 12-point q-mesh): 20 min (6,144-point fine k- and q-mesh) and 31 min (20,736-point fine k- and q-mesh) on 60 vCPUs (Intel Xeon).", "Together these used 51 vCPU-hours."]}}